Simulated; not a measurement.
{"formula": "KAg3Br6", "space_group": "Cmmm", "property": "orbital make-up of the electronic states", "method": {"name": "r²SCAN+rVV10, with Löwdin's projections of the states", "program": "our DFT code", "known_error": "In our tests on 61 crystals, our DFT code and VASP agreed within 0.05 eV on a centre and 1 point on a share nine times in ten, but another choice of orbitals often changes a share by 10 to 60% of itself, and typically moves a centre by 0.1 eV, or by 0.3 for an early metal's d and 0.7 for a metal's p."}, "notes": ["Our DFT code projects the states on free atoms' orbitals, made orthogonal by Löwdin's method, and our own script averages over energy, so counts and shares are approximate.", "A shell's centre is the mean energy of the middle 80% of its filled states, over all its element's atoms, and its marks are the means around their 10% and 90% points. Its count includes its share of the bonds, so a formally empty shell has one too.", "Energies are from the Fermi level, and states are counted down to −12 eV, or −17 for K 3p and Br 4p. A shell may have gaps between its marks, so its centre is a mean and needn't be a level. Weight in a distant band can pull a mark far out, and the centre too.", "Densities of states are of both spins, and are converged to about 5%, except beside narrow peaks and in dips. Those at the Fermi level are averaged over about 0.1 eV, so beside a steep edge they take in its tail.", "The empty d shell of K isn't projected on, though those of Ca, Sr and Ba are. So the other atoms' figures take in part of that weight, and can read up to about a fifth higher than they would beside one of those three.", "The rest of the states lies in shells that aren't named, such as most elements' outer s, or in no orbital, as between the atoms. Most metals' empty p shells aren't projected on, so their neighbours' counts and shares take in part of that weight.", "These states are calculated without spin–orbit coupling, which would split Br 4p."], "caution": "The crystal's structure or ground state is in some doubt; see the notes after the results.", "values": {"filled_shells": {"K 3p": {"electrons_per_atom": 6.0, "centre_eV": -12.82, "lower_mark_eV": -12.9, "upper_mark_eV": -12.7}, "Ag 4d": {"electrons_per_atom": 9.7, "centre_eV": -3.41, "lower_mark_eV": -4.8, "upper_mark_eV": -1.6}, "Br 4p": {"electrons_per_atom": 5.5, "centre_eV": -2.42, "lower_mark_eV": -4.6, "upper_mark_eV": -0.8}}, "states_at_the_fermi_level_per_eV_per_atom": 0.31, "mean_states_per_eV_per_atom_in_ranges_from_the_fermi_level": {"−1.5 to 0 eV": 0.8, "−0.3 to 0 eV": 0.27, "0 to 0.3 eV": 0.45, "0 to 1.5 eV": 0.13}, "shares_at_the_fermi_level_percent": {"Br 4p": 67, "Ag 4d": 30, "the rest": 3}, "states_at_the_fermi_level_per_eV_per_atom_of_its_element": {"Ag 4d": 0.31, "Br 4p": 0.35}}, "structure": {"cell": {"a": 9.692, "b": 14.321, "c": 4.204}, "sites": [["K", "2a", 0, 0, 0], ["Ag", "2b", 0.5, 0, 0], ["Ag", "4f", 0.25, 0.25, 0.5], ["Br", "4j", 0, 0.1771, 0.5], ["Br", "8p", 0.1907, 0.3767, 0]], "relaxed_in": "r²SCAN+rVV10", "starting_structure": "a calculated one from the Alexandria database"}, "ground_state": {"method": "r²SCAN+rVV10", "program": "our DFT code", "energy_above_hull_meV_per_atom": 39, "magnetic_order": "none"}, "notes_on_the_results": {"notes": ["Within 1.5 eV of the Fermi level the density of states, per eV and atom and averaged over about 0.1 eV, is highest (1.09) at −0.85 eV. Within 1.5 eV of the Fermi level it is lowest (0.000) at the upper end of that range.", "The remaining notes are on the crystal's structure and ground state.", "By the formula's charges, there are holes on its Ag or its anions, which r²SCAN+rVV10 may spread too far. So the real crystal may have moments or a gap, as most other salts with such holes do in our calculations."]}, "run_times": {"this_property": ["Our DFT code, r²SCAN+rVV10 single point with density of states (10 atoms, 225 k-points, 1,024-point k-mesh for the density of states): 35 s on 16 vCPUs (Intel Xeon)."]}}